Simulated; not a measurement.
{"formula": "CaLaIr2Ga", "space_group": "Imm2", "property": "surface energy and work function", "of": {"face": "(1 0 1)", "terminations": ["La, with 2 Ir at 1.14 Å beneath it as cut", "Ga, with Ca at 0.75 Å beneath it as cut"]}, "method": {"name": "r²SCAN on a slab", "program": "dft", "known_error": "In our r²SCAN tests, work functions were 0.2 eV too low on average and up to 0.7 (37 faces of 16 crystals), and five elements' mean surface energies within 21% of measurement; compounds' are untested."}, "notes": ["The surface stress is rough: in our test on one face of a metal, it went from 0.8 to 1.9 N/m with the mesh and the thickness.", "The cut breaks 10.5 Ca–La (3.54 to 3.68 Å), 10.5 La–Ga (3.39 to 3.41 Å), 7.0 Ca–Ir (3.06 Å), 7.0 Ir–Ga (2.55 Å), 7.0 La–Ir (3.02 Å) and 3.5 Ca–Ga (3.35 Å) bonds per nm², for the two new faces together.", "The slab's two sides differ, so its energy and stress are their means, and any pair of numbers is in the order of the terminations.", "The slab is bare and stoichiometric. A learned potential (PET-OMat) chose its cut and starting positions, from which r²SCAN relaxed it, with its middle held. A reconstruction may have been missed, and no other thickness was tried.", "The values leave out spin–orbit coupling."], "values": {"mean_surface_energy_J_per_m2": 1.13, "work_function_eV": [1.98, 3.33], "mean_tensile_surface_stress_averaged_over_directions_N_per_m": 1.8, "outer_atoms_move_out_from_slab_middle_A": [{"La": 0.1}, {"Ga": -0.23}]}, "structure": {"cell": {"a": 4.092, "b": 5.834, "c": 8.916}, "sites": [["Ca", "2a", 0, 0, 0], ["La", "2a", 0, 0, 0.3966], ["Ir", "4d", 0, 0.2611, 0.7023], ["Ga", "2b", 0, 0.5, 0.2025]], "relaxed_in": "r²SCAN", "starting_structure": "a guess, made by putting other elements into another crystal's structure, and relaxing or resizing it with learned potentials", "slab": {"atoms": 20, "thickness_A": 14.9, "surface_cell": {"a": 5.71, "b": 5.71, "gamma": 118.5}}}, "ground_state": {"method": "r²SCAN", "program": "dft", "energy_above_hull_meV_per_atom": 0, "magnetic_order": "none"}, "notes_on_the_results": {"notes": ["Another cut of this face gives 1.14 J/m², as the mean of its two sides."]}, "run_times": {"this_property": ["The learned potential PET-OMat, first guess at the structure, which DFT may not use (5 atoms): 9 s on 4 vCPUs (AMD EPYC).", "The learned potential PET-OMat, screening and relaxations of candidate slabs, 3 runs (at most 112 atoms): from 29 s (1 face) to 1.8 min (12 faces) on 16 vCPUs (AMD EPYC), summing to 2.9 min.", "r²SCAN relaxation in a fixed cell, 5 runs (cell with vacuum): from 62 s (20 atoms, 63 k-points, 5 steps) to 3.4 min (40 atoms, 28 k-points, 7 steps) on 16 vCPUs (Intel Xeon), summing to 10 min.", "r²SCAN single point, 8 runs: from 29 s (5 atoms, 14×14×14 k-mesh) to 2.9 min (30 atoms, 70 k-points, cell with vacuum) on 16 vCPUs, summing to 12 min.", "r²SCAN single point, 2 runs (5 atoms): 80 s (1,800 k-points) and 2.8 min (2,100 k-points) on 4 vCPUs (Intel Xeon).", "Together these used 6.9 vCPU-hours.", "These runs were for 5 cuts of its faces together."]}}